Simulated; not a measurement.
{"formula": "LaMg2Zn4", "space_group": "I4/mmm", "property": "plasma frequency and Fermi velocity", "method": {"name": "r²SCAN", "program": "The DFT code and BoltzTraP2 26.3.1", "known_error": "In our tests on 28 metals, its plasma frequencies missed the measured ones by 13% in the median and were mostly too high, most of all in the magnets Fe and FeSn, at 1.7 and 2.6 times the measured."}, "notes": ["BoltzTraP2 interpolated the bands from 405 irreducible k-points. The sums over the Fermi surface are at 300 K, without spin–orbit coupling. The plasma frequency is Drude's, unscreened. All electrons are taken to have one mean free path λ, which isn't calculated. Correlations that make electrons heavier are left out."], "values": {"plasma_frequency_eV": 4.15, "rms_fermi_velocity_1e5_m_per_s": 5.77, "resistivity_times_mean_free_path_1e-16_ohm_m2": 18.2, "lowest_plasma_frequency_eV": 3.9, "highest_plasma_frequency_eV": 4.62, "resistivity_times_mean_free_path_along_best_axis_1e-16_ohm_m2": 15.4, "resistivity_times_mean_free_path_along_worst_axis_1e-16_ohm_m2": 20.1}, "structure": {"cell": {"a": 6.968, "c": 5.58}, "sites": [["La", "2a", 0, 0, 0], ["Mg", "4d", 0, 0.5, 0.25], ["Zn", "8h", 0.3131, 0.3131, 0]], "relaxed_in": "r²SCAN", "starting_structure": "a calculated one from the Alexandria database"}, "ground_state": {"method": "r²SCAN", "program": "dft", "energy_above_hull_meV_per_atom": 36, "magnetic_order": "none"}, "notes_on_the_results": {"notes": ["The plasma frequency is 3.90 eV in the ab plane and 4.62 along c, with a root mean square of 4.15. On their own k-mesh, these sums have 0.38 states per eV and atom at the Fermi level.", "The resistivity times λ is 20.1 × 10⁻¹⁶ Ω m² in the ab plane and 15.4 along c, with a harmonic mean of 18.2."]}, "run_times": {"this_property": ["r²SCAN single point with band energies, 2 runs (7 atoms, 7×7×7 k-mesh): 13 s (bands at 75 k-points) and 14 s (bands at 150 k-points) on 4 vCPUs (AMD EPYC).", "r²SCAN single point with band energies, 3 runs (7 atoms, 7×7×7 k-mesh): from 6 s (bands at 405 k-points) to 10 s (bands at 320 k-points) on 16 vCPUs (AMD EPYC), summing to 24 s.", "BoltzTraP2, band interpolation and Boltzmann transport, 3 runs (7 atoms, 4 bands): from 6 s (75 irreducible k-points) to 9 s (405 irreducible k-points) on 4 vCPUs (AMD EPYC), summing to 22 s.", "Together these used 9.7 vCPU-minutes."]}}